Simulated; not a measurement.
{"formula": "NaTl(BH4)2", "space_group": "R-3m", "property": "band gap", "method": {"name": "HSE06, without phonons or spin–orbit coupling, but for the values that name the coupling", "program": "dft", "known_error": "In our tests on 56 compounds of Tl, Pb or Bi, HSE06 without spin–orbit coupling missed the measured gap by 0.5 eV on average, and was usually too wide."}, "notes": ["The change that spin–orbit coupling makes to the gap is from HSE06 made self-consistent with it.", "In our tests on 16 gaps under 4 eV, HSE06 with the coupling was 0.2 eV narrower than measured on average, and it can be 1 eV narrower in an ionic crystal.", "Coordinates of k are in the reciprocal axes of the conventional cell."], "structure": {"cell": {"a": 4.633, "c": 20.816}, "sites": [["Na", "3a", 0, 0, 0], ["Tl", "3b", 0, 0, 0.5], ["B", "6c", 0, 0, 0.2652], ["H", "6c", 0, 0, 0.3237], ["H", "18h", 0.1434, 0.8566, 0.7553]], "relaxed_in": "r²SCAN", "starting_structure": "a calculated one, made by putting other elements into a structure from the Materials Project or the Crystallography Open Database and relaxing it with the learned potential PET-OMat"}, "values": {"band_gap_eV": 4.99, "gap_type": "indirect", "valence_top_at": "zone-boundary point k = (0, 0, 1.5)", "conduction_bottom_at": "zone-boundary point k = (0, 0.5, 1)", "least_direct_gap_eV": 5.7, "least_direct_gap_at": "zone-boundary point k = (0, 0, 1.5)", "band_gap_with_spin_orbit_eV": 4.74, "least_direct_gap_with_spin_orbit_eV": 5.26}, "ground_state": {"method": "r²SCAN", "program": "dft", "energy_above_hull_meV_per_atom": 5, "band_gap_eV": 4.4, "band_gap_with_spin_orbit_eV": 4.13, "magnetic_order": "none"}, "run_times": {"this_property": ["HSE06 single point with band energies, 2 runs (12 atoms): 5 s (49 k-points, bands at 5 k-points) and 6 s (36 k-points, bands at 1 k-point) on 16 vCPUs (Intel Xeon).", "HSE06+SOC single point with band energies (12 atoms, 36 k-points, bands at 1 k-point): 27 s on 16 vCPUs (Intel Xeon).", "Together these used 10 vCPU-minutes."]}}